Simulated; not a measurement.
{"formula": "ZrTiCu4", "space_group": "P4/mmm", "property": "electric field gradients and quadrupole couplings", "method": {"name": "r²SCAN", "program": "dft", "known_error": "In our tests on 74 crystals, none a known magnet or with a U, 83 quadrupole couplings lay typically 10% from the measured ones, but small ones can be far off, and in four salts with nearly degenerate d orbitals Fe's Mössbauer splittings were mostly 1.6 to 3 times too large."}, "notes": ["The gradients are for atoms at rest. Vzz is the tensor's principal value of largest size. A coupling is the size of eQVzz/h, for the isotope's tabulated quadrupole moment Q (Stone, IAEA, INDC(NDS)-0833, 2021). A site's number counts its element's sites in the structure's order.", "The gradients are those of the magnetic state, whose order, uneven filling of the orbitals or slight distortion can give a site a gradient or an asymmetry that the structure's symmetry forbids. Where it makes a site's atoms differ, the largest is given. An NQR line leaves out the hyperfine field of that order, which would split it.", "The remaining notes are on the crystal's structure and ground state.", "r²SCAN can give a metal moments that are too large, or that the real one lacks, and can choose the wrong order."], "caution": "Some of these results are doubtful; see the notes after them.", "values": {"sites": {"Zr": {"Vzz_1e21_V_per_m2": 3.94, "asymmetry": 0.0, "isotope": "91Zr", "quadrupole_coupling_size_MHz": 16.8, "highest_NQR_line_MHz": 5.03}, "Ti": {"Vzz_1e21_V_per_m2": 2.58, "asymmetry": 0.0, "isotope": "49Ti", "quadrupole_coupling_size_MHz": 15.4, "highest_NQR_line_MHz": 3.3}, "Cu1": {"Vzz_1e21_V_per_m2": 0.64, "asymmetry": 0.0, "Vzz_axis": "along c (along its bonds to Cu and Zr)", "isotope": "63Cu", "quadrupole_coupling_size_MHz": 3.42, "highest_NQR_line_MHz": 1.71}, "Cu2": {"Vzz_1e21_V_per_m2": 3.62, "asymmetry": 0.0, "Vzz_axis": "along c (towards a neighbouring Ti)", "isotope": "63Cu", "quadrupole_coupling_size_MHz": 19.3, "highest_NQR_line_MHz": 9.64}}}, "structure": {"cell": {"a": 3.193, "c": 8.366}, "sites": [["Zr", "1a", 0, 0, 0], ["Ti", "1d", 0.5, 0.5, 0.5], ["Cu", "2g", 0, 0, 0.3359], ["Cu", "2h", 0.5, 0.5, 0.1933]], "relaxed_in": "r²SCAN", "starting_structure": "a calculated one from the Alexandria database"}, "ground_state": {"method": "r²SCAN", "program": "dft", "energy_above_hull_meV_per_atom": 63, "magnetic_order": "ferromagnetic", "kind_of_order_is_decided_in_this_method": false}, "notes_on_the_results": {"notes": ["By Löwdin's projections, Cu1's d orbitals hold 9.69 electrons, and dxy + dx²−y² − (dxz + dyz)/2 − dz² is +0.03, with z along the axis of Vzz; Cu2's d orbitals hold 9.68 electrons, and dxy + dx²−y² − (dxz + dyz)/2 − dz² is +0.06, with z along the axis of Vzz. These counts move charge from anions to cations, so they compare only between sites with like neighbours, and to about 0.03 electron. A positive imbalance makes Vzz more positive, but uneven p orbitals, which aren't counted, often outweigh it.", "At Zr and Ti, a coarser mesh of k-points may change the gradient by up to a quarter, or by 0.04 × 10²¹ V/m² where it is small.", "The remaining notes are on the crystal's structure and ground state.", "The magnetic order is undecided, since the lowest states are too close to rank with confidence."]}, "run_times": {"this_property": ["r²SCAN single point with electric field gradients, 2 runs (6 atoms, spin-polarised): 52 s (4,536 k-points) and 52 s (2,250 k-points) on 16 vCPUs (AMD EPYC).", "r²SCAN single point (6 atoms, 1,152 k-points, spin-polarised): 84 s on 4 vCPUs (AMD EPYC).", "Together these used 33 vCPU-minutes."]}}